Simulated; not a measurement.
{"formula": "Ba2AlTaS6", "space_group": "R-3m", "property": "orbital make-up of the electronic states", "method": {"name": "r²SCAN, with Löwdin's projections of the states", "program": "our DFT code", "known_error": "In our tests on 61 crystals, our DFT code and VASP agreed within 0.05 eV on a centre and 1 point on a share nine times in ten, but another choice of orbitals often changes a share by 10 to 60% of itself, and typically moves a centre by 0.1 eV, or by 0.3 for an early metal's d and 0.7 for a metal's p."}, "notes": ["Our DFT code projects the states on free atoms' orbitals, made orthogonal by Löwdin's method, and our own script averages over energy, so counts and shares are approximate.", "A shell's centre is the mean energy of the middle 80% of its filled states, over all its element's atoms, and its marks are the means around their 10% and 90% points. Its count includes its share of the bonds, so a formally empty shell has one too.", "Energies are from the valence-band top, and states are counted down to −17 eV. A shell may have gaps between its marks, so its centre is a mean and needn't be a level. Weight in a distant band can pull a mark far out, and the centre too.", "The shares of the highest filled and the lowest empty state are means over any states that are degenerate with them. Those within 0.3 eV can differ, since a flatter band nearby can outweigh that state.", "The rest of the states lies in shells that aren't named, such as most elements' outer s, or in no orbital, as between the atoms. Most metals' empty p shells aren't projected on, so their neighbours' counts and shares take in part of that weight.", "The empty d shell of Ba is projected on for the shares, and not for the counts.", "The d shell of Ba is wide enough to take in part of the neighbours' states, so its weight in the filled states can be too high.", "These states are calculated without spin–orbit coupling, which would split Ba 5p and Ta 5d."], "structure": {"cell": {"a": 6.841, "c": 34.133}, "sites": [["Ba", "6c", 0, 0, 0.1237], ["Ba", "6c", 0, 0, 0.2923], ["Al", "3a", 0, 0, 0], ["Al", "3b", 0, 0, 0.5], ["Ta", "6c", 0, 0, 0.414], ["S", "18h", 0.163, 0.837, 0.4579], ["S", "18h", 0.1642, 0.8358, 0.0405]], "relaxed_in": "r²SCAN", "starting_structure": "a calculated one from the Alexandria database"}, "values": {"filled_shells": {"Ba 5p": {"electrons_per_atom": 6.0, "centre_eV": -12.82, "lower_mark_eV": -13.5, "upper_mark_eV": -12.1}, "Al 3p": {"electrons_per_atom": 1.8, "centre_eV": null, "lower_mark_eV": null, "upper_mark_eV": -2.9}, "Ta 5d": {"electrons_per_atom": 3.6, "centre_eV": null, "lower_mark_eV": null, "upper_mark_eV": -2.1}, "S 3p": {"electrons_per_atom": 4.9, "centre_eV": -2.6, "lower_mark_eV": -5.0, "upper_mark_eV": -0.8}}, "shares_within_0.3_eV_of_the_valence_band_top_percent": {"S 3p": 96, "Ba 5d": 2, "the rest": 1}, "shares_within_0.3_eV_of_the_conduction_band_bottom_percent": {"Ta 5d": 65, "S 3p": 20, "Ba 5d": 7, "the rest": 8}, "shares_of_the_highest_filled_state_percent": {"S 3p": 99, "the rest": 1}, "shares_of_the_lowest_empty_state_percent": {"Ta 5d": 68, "S 3p": 16, "Ba 5d": 8, "the rest": 8}}, "ground_state": {"method": "r²SCAN", "program": "our DFT code", "energy_above_hull_meV_per_atom": 88, "magnetic_order": "none"}, "notes_on_the_results": {"notes": ["Part of Al 3p lies far down, among the s bands, which pull its lower mark down to −13.4 eV, and can pull its centre too, which comes out at −8.29 eV, so neither is given as a value.", "Part of Ta 5d lies far down, among the s bands, which pull its lower mark down to −11.0 eV, and can pull its centre too, which comes out at −4.39 eV, so neither is given as a value.", "The highest energy at which Ba 5p holds most of the states is −12.50 eV, with no empty range between that and the next filled states.", "The remaining notes are on the crystal's structure and ground state.", "At its size, the gap in r²SCAN is typically 20 to 40% too narrow, by our tests, and can be under half the real one."]}, "run_times": {"this_property": ["Our DFT code, r²SCAN single point with density of states, 2 runs (20 atoms, 5×5×5 k-mesh, 10×10×10 k-mesh for the density of states): 37 to 45 s each on 16 vCPUs (AMD EPYC).", "Of these, the runs added for the analysis of the shells (methods run: r²SCAN) used 12 vCPU-minutes.", "Of these, the runs added for the analysis of the band edges (methods run: r²SCAN) used 9.9 vCPU-minutes.", "A calculation may also rest on runs that weren't added for it."]}}